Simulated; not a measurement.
{"material": "monolayer MoSe₂ on Pb(110)", "family": "contacts to monolayer semiconductors", "design": {"channel": "MoSe2", "contact": "Pb", "face": "(110)"}, "system": "monolayer MoSe₂ on Pb(110)", "channel": "MoSe₂", "contact": "Pb", "contact_structure": "fcc", "contact_face": "(110)", "method": "One unstrained sheet on a slab of the contact, relaxed in r²SCAN+rVV10 by our DFT code, with 0.1 eV of Gaussian smearing, from a structure that the learned potential PET-MAD had chosen and relaxed. The free sheet's HSE06 band edges, with spin–orbit shifts from r²SCAN in VASP, are placed by the electrostatic potential at the sheet's innermost atoms. The values are the cells' weighted mean.", "check_against_measurements": {"summary": "Against published spectra of 18 monolayers on clean conductors (such as those of Bruix et al.), hole barriers were 0.20 eV off (root mean square, and 0.64 at worst), and the change from one channel to another 0.13 eV off, while three monolayer transistors' electron barriers (Xing et al. and Liu et al.) were 0.16 to 0.63 eV under the calculated ones. The change from one contact to another is much less sure: in those spectra it was 0.23 eV off, no better than predicting no change (0.20), and in devices, mostly of thicker flakes that were calculated as one sheet, it was 0.34 eV off against 0.42, a gain that rests on one laboratory's series, with only 5 of 14 large calculated changes measured at half their size or more. One more measured contact gave no result, as its relaxation didn't settle. A later comparison, with one spectrum each of MoSSe, WSSe, PtTe₂, phosphorene, arsenene and PbI₂ (such as that of Sakano et al.), was worse: their hole barriers were 0.38 eV off (0.73 for phosphorene), and a change of channel 0.41 eV, against 0.73 for predicting none. Beyond those, only the dichalcogenides of Mo and W, PtSe₂, InSe and GaSe were compared. The other properties, the metallic compounds and most of the other contacts weren't.", "properties": {"electron barrier": {"bar": "missed, with an error of 0.23 eV in a change of contact in spectra, against 0.20 for predicting no change, though it met the bar in devices and, over all the spectra, for a change of channel", "least_change_taken_as_resolved": "0.45 eV"}, "hole barrier": {"bar": "missed, with an error of 0.23 eV in a change of contact in spectra, against 0.20 for predicting no change, though it met the bar in devices and, over all the spectra, for a change of channel", "least_change_taken_as_resolved": "0.45 eV"}}, "failed": {"a barrier's change between two contacts, against spectra": "an error in a change of 0.23 eV, against a bar of 0.40 and 0.20 for predicting no change, though it beat that against devices"}}, "limits": "This is an ideal, clean and static contact to an undoped sheet, unlike a metal that is evaporated straight onto one. The free sheet's edges are moved rigidly, which leaves out the contact's screening of the gap and the mixing of their states. Barriers read from transistors can be far lower. Only pure Fe, Co and Ni have spin, and no charge density wave is looked for, though a contact's free top layer can relax into one. The sheet can shift one thin slab's work function by up to about 0.3 eV.", "definitions": "The electron barrier is the sheet's conduction edge less the Fermi level, and the hole barrier the Fermi level less its valence edge. The spacing is between the two facing planes of atoms. The work of separation parts the two without letting either relax.", "free_sheet": {"structure": "2H", "lattice_A": [3.304, 3.304], "ionisation_energy_eV": 5.622, "electron_affinity_eV": 3.817}, "values": {"electron_barrier_eV": 0.482, "hole_barrier_eV": 1.323, "work_function_of_slab_underside_eV": 3.765, "vacuum_level_change_on_adding_sheet_eV": 0.538, "rigid_work_of_separation_J_per_m2": 0.45, "spacing_between_outer_planes_A": 3.007}, "cells": [{"contact_thickness": "5 planes", "contact_strains": [0.0206, -0.0089], "area_A2": 122.88, "weight": 0.5, "values": {"electron_barrier_eV": 0.458, "hole_barrier_eV": 1.347, "work_function_of_slab_underside_eV": 3.743, "vacuum_level_change_on_adding_sheet_eV": 0.536, "rigid_work_of_separation_J_per_m2": 0.438, "spacing_between_outer_planes_A": 3.017}, "largest_force_eV_per_A": 0.02, "structure_from_learned_potential": {"cell_A": [[-1.652, 8.583, 0.0], [-13.215, -5.722, 0.0], [0.0, 0.0, 26.877]], "symbols": ["Mo", "Se", "Se", "Mo", "Se", "Se", "Mo", "Se", "Se", "Mo", "Se", "Se", "Mo", "Se", "Se", "Mo", "Se", "Se", "Mo", "Se", "Se", "Mo", "Se", "Se", "Mo", "Se", "Se", "Mo", "Se", "Se", "Mo", "Se", "Se", "Mo", "Se", "Se", "Mo", "Se", "Se", "Pb", "Pb", "Pb", "Pb", "Pb", "Pb", "Pb", "Pb", "Pb", "Pb", "Pb", "Pb", "Pb", "Pb", "Pb", "Pb", "Pb", "Pb", "Pb", "Pb", "Pb", "Pb", "Pb", "Pb", "Pb", "Pb", "Pb", "Pb", "Pb", "Pb", "Pb", "Pb", "Pb", "Pb", "Pb"], "positions_A": [[-13.789, -3.661, 18.208], [-13.785, -1.758, 19.87], [-13.787, -1.754, 16.548], [-15.436, -0.804, 18.219], [-15.44, 1.106, 19.872], [-15.437, 1.106, 16.567], [-10.481, -3.66, 18.22], [-10.484, -1.753, 19.874], [-10.478, -1.754, 16.567], [-12.137, -0.8, 18.21], [-12.135, 1.104, 19.873], [-12.134, 1.106, 16.553], [-13.783, 2.059, 18.219], [-13.788, 3.968, 19.871], [-13.783, 3.967, 16.566], [-8.83, -0.796, 18.222], [-8.831, 1.11, 19.876], [-8.827, 1.107, 16.563], [-10.483, 2.059, 18.214], [-10.483, 3.966, 19.875], [-10.482, 3.967, 16.562], [-5.525, -0.804, 18.22], [-5.528, 1.106, 19.877], [-5.529, 1.107, 16.571], [-7.18, 2.066, 18.22], [-7.177, 3.97, 19.877], [-7.176, 3.967, 16.556], [-8.829, 4.919, 18.218], [-8.831, 6.828, 19.877], [-8.831, 6.828, 16.569], [-2.226, -0.798, 18.211], [-2.221, 1.105, 19.87], [-2.225, 1.106, 16.548], [-3.874, 2.057, 18.221], [-3.877, 3.968, 19.874], [-3.877, 3.968, 16.569], [-5.529, 4.926, 18.216], [-5.524, 6.829, 19.874], [-5.526, 6.828, 16.551], [-11.816, -2.39, 13.562], [-5.906, -1.344, 13.534], [-10.421, 0.831, 13.553], [-0.017, 0.047, 13.549], [-4.51, 1.944, 13.53], [-8.975, 4.021, 13.537], [-3.089, 5.294, 13.527], [-11.943, 3.495, 12.003], [-5.998, 4.663, 11.984], [-8.86, -1.84, 11.998], [-13.358, 0.224, 11.989], [-2.94, -0.627, 11.97], [-7.43, 1.396, 11.994], [-1.539, 2.661, 11.981], [-10.383, 0.817, 10.243], [-4.484, 2.044, 10.243], [-8.967, 4.087, 10.243], [-11.799, -2.452, 10.243], [-3.068, 5.313, 10.243], [-5.899, -1.226, 10.243], [-13.215, -5.722, 10.243], [-8.849, -1.839, 8.473], [-2.95, -0.613, 8.473], [-7.433, 1.43, 8.473], [-11.917, 3.474, 8.473], [-1.534, 2.657, 8.473], [-6.017, 4.7, 8.473], [-13.333, 0.204, 8.473], [-8.967, 4.087, 7.0], [-3.068, 5.313, 7.0], [-5.899, -1.226, 7.0], [-10.383, 0.817, 7.0], [0.0, 0.0, 7.0], [-4.484, 2.044, 7.0], [-11.799, -2.452, 7.0]]}, "structure_after_dft": {"cell_A": [[-1.652, 8.583, 0.0], [-13.215, -5.722, 0.0], [0.0, 0.0, 26.877]], "symbols": ["Mo", "Se", "Se", "Mo", "Se", "Se", "Mo", "Se", "Se", "Mo", "Se", "Se", "Mo", "Se", "Se", "Mo", "Se", "Se", "Mo", "Se", "Se", "Mo", "Se", "Se", "Mo", "Se", "Se", "Mo", "Se", "Se", "Mo", "Se", "Se", "Mo", "Se", "Se", "Mo", "Se", "Se", "Pb", "Pb", "Pb", "Pb", "Pb", "Pb", "Pb", "Pb", "Pb", "Pb", "Pb", "Pb", "Pb", "Pb", "Pb", "Pb", "Pb", "Pb", "Pb", "Pb", "Pb", "Pb", "Pb", "Pb", "Pb", "Pb", "Pb", "Pb", "Pb", "Pb", "Pb", "Pb", "Pb", "Pb", "Pb"], "positions_A": [[-13.787, -3.656, 18.197], [-13.783, -1.753, 19.859], [-13.784, -1.75, 16.527], [-15.433, -0.8, 18.207], [-15.437, 1.11, 19.861], [-15.434, 1.11, 16.549], [-10.478, -3.654, 18.215], [-10.485, -1.746, 19.868], [-10.474, -1.747, 16.551], [-12.135, -0.796, 18.2], [-12.134, 1.108, 19.863], [-12.133, 1.111, 16.536], [-13.782, 2.065, 18.21], [-13.789, 3.975, 19.863], [-13.779, 3.975, 16.549], [-8.826, -0.794, 18.218], [-8.83, 1.115, 19.87], [-8.824, 1.111, 16.549], [-10.482, 2.062, 18.206], [-10.481, 3.968, 19.868], [-10.483, 3.97, 16.548], [-5.522, -0.804, 18.211], [-5.521, 1.106, 19.868], [-5.529, 1.104, 16.557], [-7.175, 2.066, 18.215], [-7.174, 3.974, 19.869], [-7.175, 3.969, 16.543], [-8.828, 4.92, 18.211], [-8.827, 6.828, 19.87], [-8.833, 6.828, 16.556], [-2.222, -0.795, 18.2], [-2.217, 1.108, 19.86], [-2.222, 1.109, 16.526], [-3.87, 2.057, 18.209], [-3.871, 3.968, 19.863], [-3.875, 3.967, 16.552], [-5.524, 4.926, 18.207], [-5.519, 6.832, 19.864], [-5.525, 6.829, 16.533], [-11.819, -2.462, 13.536], [-5.884, -1.243, 13.521], [-10.401, 0.802, 13.529], [-0.021, -0.006, 13.533], [-4.475, 2.053, 13.52], [-8.962, 4.063, 13.524], [-3.078, 5.321, 13.528], [-11.93, 3.476, 12.054], [-6.01, 4.687, 12.038], [-8.851, -1.85, 12.062], [-13.345, 0.205, 12.042], [-2.947, -0.615, 12.034], [-7.424, 1.41, 12.057], [-1.535, 2.657, 12.036], [-10.383, 0.817, 10.247], [-4.484, 2.044, 10.247], [-8.967, 4.087, 10.247], [-11.799, -2.452, 10.247], [-3.068, 5.313, 10.247], [-5.899, -1.226, 10.247], [-13.215, -5.722, 10.247], [-8.849, -1.839, 8.475], [-2.95, -0.613, 8.475], [-7.433, 1.43, 8.475], [-11.917, 3.474, 8.475], [-1.534, 2.657, 8.475], [-6.017, 4.7, 8.475], [-13.333, 0.204, 8.475], [-8.967, 4.087, 7.029], [-3.068, 5.313, 7.029], [-5.899, -1.226, 7.029], [-10.383, 0.817, 7.029], [0.0, 0.0, 7.029], [-4.484, 2.044, 7.029], [-11.799, -2.452, 7.029]]}}, {"contact_thickness": "6 planes", "contact_strains": [0.0206, -0.0089], "area_A2": 122.88, "weight": 0.5, "values": {"electron_barrier_eV": 0.507, "hole_barrier_eV": 1.298, "work_function_of_slab_underside_eV": 3.787, "vacuum_level_change_on_adding_sheet_eV": 0.541, "rigid_work_of_separation_J_per_m2": 0.462, "spacing_between_outer_planes_A": 2.997}, "largest_force_eV_per_A": 0.032, "structure_from_learned_potential": {"cell_A": [[-1.652, 8.583, 0.0], [-13.215, -5.722, 0.0], [0.0, 0.0, 28.779]], "symbols": ["Mo", "Se", "Se", "Mo", "Se", "Se", "Mo", "Se", "Se", "Mo", "Se", "Se", "Mo", "Se", "Se", "Mo", "Se", "Se", "Mo", "Se", "Se", "Mo", "Se", "Se", "Mo", "Se", "Se", "Mo", "Se", "Se", "Mo", "Se", "Se", "Mo", "Se", "Se", "Mo", "Se", "Se", "Pb", "Pb", "Pb", "Pb", "Pb", "Pb", "Pb", "Pb", "Pb", "Pb", "Pb", "Pb", "Pb", "Pb", "Pb", "Pb", "Pb", "Pb", "Pb", "Pb", "Pb", "Pb", "Pb", "Pb", "Pb", "Pb", "Pb", "Pb", "Pb", "Pb", "Pb", "Pb", "Pb", "Pb", "Pb", "Pb", "Pb", "Pb", "Pb", "Pb", "Pb", "Pb"], "positions_A": [[-21.842, -1.177, 20.123], [-21.845, 0.733, 21.779], [-21.845, 0.732, 18.474], [-23.495, 1.693, 20.122], [-23.494, 3.597, 21.778], [-23.492, 3.595, 18.46], [-18.541, -1.171, 20.116], [-18.538, 0.733, 21.775], [-18.54, 0.734, 18.455], [-20.19, 1.684, 20.123], [-20.193, 3.594, 21.777], [-20.192, 3.593, 18.472], [-21.844, 4.552, 20.119], [-21.841, 6.456, 21.776], [-21.842, 6.455, 18.457], [-16.89, 1.689, 20.114], [-16.887, 3.594, 21.774], [-16.888, 3.596, 18.454], [-18.539, 4.547, 20.122], [-18.541, 6.456, 21.775], [-18.538, 6.456, 18.47], [-13.583, 1.691, 20.122], [-13.585, 3.598, 21.778], [-13.58, 3.598, 18.47], [-15.238, 4.55, 20.114], [-15.236, 6.455, 21.775], [-15.236, 6.457, 18.456], [-16.886, 7.41, 20.121], [-16.889, 9.319, 21.775], [-16.885, 9.32, 18.47], [-10.28, 1.685, 20.12], [-10.282, 3.593, 21.779], [-10.281, 3.594, 18.471], [-11.931, 4.554, 20.124], [-11.932, 6.46, 21.778], [-11.929, 6.458, 18.466], [-13.585, 7.409, 20.117], [-13.585, 9.316, 21.777], [-13.584, 9.317, 18.464], [-11.816, -2.412, 15.36], [-5.903, -1.265, 15.366], [-10.382, 0.783, 15.354], [-0.009, 0.076, 15.391], [-4.488, 2.059, 15.357], [-8.962, 4.011, 15.36], [-3.073, 5.365, 15.374], [-11.926, 3.478, 13.927], [-6.008, 4.708, 13.912], [-8.829, -1.868, 13.92], [-13.365, 0.243, 13.926], [-2.952, -0.598, 13.92], [-7.406, 1.407, 13.914], [-1.557, 2.682, 13.918], [-10.383, 0.817, 11.912], [-4.484, 2.044, 11.912], [-8.967, 4.087, 11.912], [-11.799, -2.452, 11.912], [-3.068, 5.313, 11.912], [-5.899, -1.226, 11.912], [-13.215, -5.722, 11.912], [-8.849, -1.839, 10.388], [-2.95, -0.613, 10.388], [-7.433, 1.43, 10.388], [-11.917, 3.474, 10.388], [-1.534, 2.657, 10.388], [-6.017, 4.7, 10.388], [-13.333, 0.204, 10.388], [-8.967, 4.087, 8.407], [-3.068, 5.313, 8.407], [-5.899, -1.226, 8.407], [-10.383, 0.817, 8.407], [0.0, 0.0, 8.407], [-4.484, 2.044, 8.407], [-11.799, -2.452, 8.407], [-7.433, 1.43, 7.0], [-1.534, 2.657, 7.0], [-6.017, 4.7, 7.0], [-8.849, -1.839, 7.0], [-13.333, 0.204, 7.0], [-2.95, -0.613, 7.0], [-11.917, 3.474, 7.0]]}, "structure_after_dft": {"cell_A": [[-1.652, 8.583, 0.0], [-13.215, -5.722, 0.0], [0.0, 0.0, 28.779]], "symbols": ["Mo", "Se", "Se", "Mo", "Se", "Se", "Mo", "Se", "Se", "Mo", "Se", "Se", "Mo", "Se", "Se", "Mo", "Se", "Se", "Mo", "Se", "Se", "Mo", "Se", "Se", "Mo", "Se", "Se", "Mo", "Se", "Se", "Mo", "Se", "Se", "Mo", "Se", "Se", "Mo", "Se", "Se", "Pb", "Pb", "Pb", "Pb", "Pb", "Pb", "Pb", "Pb", "Pb", "Pb", "Pb", "Pb", "Pb", "Pb", "Pb", "Pb", "Pb", "Pb", "Pb", "Pb", "Pb", "Pb", "Pb", "Pb", "Pb", "Pb", "Pb", "Pb", "Pb", "Pb", "Pb", "Pb", "Pb", "Pb", "Pb", "Pb", "Pb", "Pb", "Pb", "Pb", "Pb", "Pb"], "positions_A": [[-21.834, -1.174, 20.033], [-21.833, 0.737, 21.691], [-21.84, 0.735, 18.379], [-23.487, 1.698, 20.037], [-23.484, 3.604, 21.69], [-23.487, 3.6, 18.364], [-18.533, -1.166, 20.021], [-18.527, 0.738, 21.68], [-18.534, 0.74, 18.348], [-20.182, 1.688, 20.031], [-20.182, 3.599, 21.686], [-20.186, 3.597, 18.374], [-21.835, 4.557, 20.029], [-21.83, 6.462, 21.685], [-21.837, 6.46, 18.354], [-16.883, 1.695, 20.017], [-16.879, 3.599, 21.68], [-16.881, 3.603, 18.348], [-18.531, 4.552, 20.029], [-18.534, 6.463, 21.683], [-18.531, 6.462, 18.37], [-13.577, 1.698, 20.036], [-13.582, 3.607, 21.69], [-13.572, 3.606, 18.372], [-15.231, 4.556, 20.02], [-15.23, 6.46, 21.683], [-15.23, 6.464, 18.357], [-16.88, 7.418, 20.031], [-16.885, 9.327, 21.685], [-16.876, 9.328, 18.37], [-10.273, 1.689, 20.032], [-10.272, 3.598, 21.692], [-10.277, 3.598, 18.378], [-11.924, 4.56, 20.04], [-11.926, 6.468, 21.692], [-11.922, 6.464, 18.37], [-13.579, 7.414, 20.027], [-13.578, 9.321, 21.689], [-13.58, 9.324, 18.37], [-11.818, -2.461, 15.373], [-5.906, -1.253, 15.363], [-10.383, 0.776, 15.366], [-0.018, 0.025, 15.386], [-4.498, 2.054, 15.36], [-8.961, 4.037, 15.362], [-3.082, 5.34, 15.374], [-11.924, 3.46, 14.004], [-6.009, 4.706, 13.99], [-8.839, -1.862, 13.997], [-13.356, 0.209, 14.002], [-2.957, -0.608, 13.999], [-7.416, 1.417, 13.991], [-1.557, 2.66, 13.998], [-10.383, 0.817, 11.951], [-4.484, 2.044, 11.951], [-8.967, 4.087, 11.951], [-11.799, -2.452, 11.951], [-3.068, 5.313, 11.951], [-5.899, -1.226, 11.951], [-13.215, -5.722, 11.951], [-8.849, -1.839, 10.513], [-2.95, -0.613, 10.513], [-7.433, 1.43, 10.513], [-11.917, 3.474, 10.513], [-1.534, 2.657, 10.513], [-6.017, 4.7, 10.513], [-13.333, 0.204, 10.513], [-8.967, 4.087, 8.526], [-3.068, 5.313, 8.526], [-5.899, -1.226, 8.526], [-10.383, 0.817, 8.526], [0.0, 0.0, 8.526], [-4.484, 2.044, 8.526], [-11.799, -2.452, 8.526], [-7.433, 1.43, 7.176], [-1.534, 2.657, 7.176], [-6.017, 4.7, 7.176], [-8.849, -1.839, 7.176], [-13.333, 0.204, 7.176], [-2.95, -0.613, 7.176], [-11.917, 3.474, 7.176]]}}], "run_times": ["starting structure from the learned potential PET-MAD, 2 runs (74 to 81 atoms): 38 to 44 s each on 16 vCPUs (AMD EPYC, Intel Xeon).", "r²SCAN+rVV10 relaxation in our DFT code, 2 runs (74 to 81 atoms): 677 to 1,109 s each on 16 vCPUs (AMD EPYC).", "r²SCAN+rVV10 single point in our DFT code, 2 runs (74 to 81 atoms): 116 to 164 s each on 60 vCPUs (AMD EPYC, Intel Xeon).", "r²SCAN+rVV10 single points on the whole and its two parts in our DFT code, 2 runs (74 to 81 atoms): 144 to 229 s each on 16 vCPUs (AMD EPYC)."]}